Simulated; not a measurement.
{"formula": "AgCrTeO6", "space_group": "Cc", "property": "refractive index and optical absorption", "method": {"name": "r²SCAN by independent particles, moved to HSE06's gap, without excitons, local fields, phonons or spin–orbit coupling", "program": "dft", "known_error": "We have no test on magnets, and in our tests on 54 other crystals with direct gaps over 1.2 eV, it missed the refractive index measured below the gap by 3% on average."}, "notes": ["HSE06 can hold up moments and open a false gap in a compound that is really a metal, as many with one d electron or a mixed valence are.", "The onsets share the error of HSE06's gap. In our tests on 44 magnetic insulators of 3d metals, HSE06 missed the measured gap, mostly an edge of absorption, by 0.7 eV on average, and was usually too wide.", "Coordinates of k are in the reciprocal axes of the conventional cell.", "The remaining notes are on the crystal's structure and ground state.", "r²SCAN can choose the wrong magnetic order, or give one to a crystal that really has none."], "caution": "Some of these results are doubtful; see the notes after them.", "structure": {"cell": {"a": 5.096, "b": 8.84, "c": 9.589, "beta": 93.42}, "sites": [["Ag", "4a", 0, 0.0018, 0], ["Cr", "4a", 0.0032, 0.3528, 0.2467], ["Te", "4a", 0.002, 0.3062, 0.7463], ["O", "4a", 0.1439, 0.4751, 0.8529], ["O", "4a", 0.1941, 0.1589, 0.8593], ["O", "4a", 0.1941, 0.2186, 0.354], ["O", "4a", 0.3037, 0.3389, 0.1313], ["O", "4a", 0.3068, 0.2781, 0.6369], ["O", "4a", 0.362, 0.0254, 0.1374]], "relaxed_in": "r²SCAN", "starting_structure": "a calculated one from the Open Quantum Materials Database"}, "values": {"refractive_index_at_long_wavelengths": 2.8, "electronic_permittivity": 7.83, "refractive_index_at_589_nm": 4.08, "refractive_index_at_589_nm_by_polarisation": {"at 14° from a": 4.13, "along b": 3.04, "at 18° from c": 4.98}, "birefringence_at_long_wavelengths": 0.679, "birefringence_at_589_nm": 1.943, "abbe_number": null, "onset_of_direct_absorption_at_1_per_μm_eV": 1.87, "onset_above_band_gap_eV": 0.04, "onset_of_direct_absorption_at_10_per_μm_eV": 1.91, "direct_absorption_at_589_nm_per_μm": 47, "efficiency_of_an_ideal_solar_cell_0.5_μm_thick_by_direct_absorption_percent": 24.9}, "ground_state": {"method": "r²SCAN", "program": "dft", "energy_above_hull_meV_per_atom": 59, "magnetic_order": "antiferromagnetic"}, "notes_on_the_results": {"notes": ["Every transition is moved up by 1.51 eV, which makes the least direct gap 1.87 eV, as in HSE06. The band gap in HSE06 is 1.83 eV, and without phonons nothing is absorbed between the two.", "The transition across r²SCAN's least direct gap, at a point near k = (0.33, 0.73, −0.29), is weak: its Kane energy 2|p|²/m is 0.03 eV, as a mean over polarisations. No transition at that point up to 3.0 eV higher has a mean Kane energy of 1 eV. But absorption is strong just above that gap, so the transition across the least direct gap doesn't describe the edge.", "Up to 9 eV, the mean ε₂, smoothed, has peaks of 16 at 2.1 eV, 4.0 at 3.5 eV and 4.2 at 6.0 eV.", "Light of 589 nm lies above the direct gap, so the index there is the real part of a complex one, which we haven't tested and which can change fast with the wavelength. The mean index doesn't rise from 656 nm to 486, where it is 4.53 and 2.54, so it has no Abbe number.", "Sunlight (AM1.5G) offers 19.0 mA/cm² above the band gap of 1.83 eV, of which a film 500 nm thick on a mirror, with no reflection at its front, absorbs 17.8. With only the radiative loss of a perfect absorber with that gap, a film's efficiency would be 24.9%. That is as uncertain as the absorption near the edge.", "The shift exceeds the gap that it corrects, so the strength of the absorption near the edge is uncertain. Where that absorption is strong, the index is uncertain too, even at long wavelengths. In a magnet one shift for all transitions is crude, and those within an ion's own shell, which colour many such crystals, are missing. If p, d or f levels of Te form a band edge, spin–orbit coupling mixes them, which can brighten a weak or forbidden transition, though not one that parity forbids.", "The remaining notes are on the crystal's structure and ground state.", "The crystal's relaxation began in space group P-31c with 18 atoms in the primitive cell, and didn't keep that symmetry.", "Without a U, the gap in r²SCAN of a compound with moments on an open d shell can be several times too narrow."]}, "run_times": {"this_property": ["HSE06 single point with band energies (18 atoms, 32 k-points, bands at 5 k-points, spin-polarised): 1.8 min on 16 vCPUs (AMD EPYC).", "r²SCAN single point with independent-particle optics, 2 runs (18 atoms, 180 k-points, spin-polarised): 95 s (1 k-point for the optics, 31 empty bands) and 18 min (60 empty bands) on 16 vCPUs (AMD EPYC).", "Together these used 5.6 vCPU-hours."]}}